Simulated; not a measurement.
{"formula": "In4SnBi", "space_group": "Pmma", "property": "electric field gradients and quadrupole couplings", "method": {"name": "r²SCAN", "program": "dft", "known_error": "In our tests on 74 crystals, 83 quadrupole couplings of various elements lay typically 10% from the measured ones, and within 25% four times in five, though small ones can be far off."}, "notes": ["The gradients are for atoms at rest. Vzz is the tensor's principal value of largest size. A coupling is the size of eQVzz/h, for the isotope's tabulated quadrupole moment Q (Stone, IAEA, INDC(NDS)-0833, 2021, and for Bi arXiv:2503.19488). A site's number counts its element's sites in the structure's order. The gradients are calculated with harder PAW data than usual, which can change the gradients at elements other than Bi by about a tenth.", "Spin–orbit coupling is left out, which can move the gradients at and beside In, Sn and Bi. In our tests it moved some heavy elements' by next to nothing, and Bi's in Bi₂Se₃ by over half.", "The remaining notes are on the crystal's structure and ground state.", "r²SCAN puts grey tin, the reference for Sn, about 0.1 eV per atom too far below white tin, the metal (against the real difference in Mehl et al., arXiv:2010.07168). So a metal's formation energy can be about 0.1 eV too high for each Sn atom, as our fit to measured intermetallics also finds, with a wide scatter. That changes its energy above the hull only where elemental Sn is a competing phase."], "caution": "Some of these results are doubtful; see the notes after them.", "structure": {"cell": {"a": 6.643, "b": 5.513, "c": 9.189}, "sites": [["In", "2e", 0.25, 0, -0.0012], ["In", "2e", 0.25, 0, 0.6674], ["In", "4j", 0.008, 0.5, 0.6706], ["Sn", "2b", 0, 0.5, 0], ["Bi", "2e", 0.25, 0, 0.3355]], "relaxed_in": "r²SCAN", "starting_structure": "a calculated one from the Alexandria database"}, "values": {"sites": {"In1": {"Vzz_1e21_V_per_m2": 2.2, "asymmetry": 0.0, "isotope": "115In", "quadrupole_coupling_size_MHz": 41.1, "highest_NQR_line_MHz": 6.84}, "In2": {"Vzz_1e21_V_per_m2": 4.81, "asymmetry": 0.79, "isotope": "115In", "quadrupole_coupling_size_MHz": 89.8, "highest_NQR_line_MHz": 14.2}, "In3": {"Vzz_1e21_V_per_m2": -5.45, "asymmetry": 0.19, "isotope": "115In", "quadrupole_coupling_size_MHz": 102, "highest_NQR_line_MHz": 16.9}, "Sn": {"Vzz_1e21_V_per_m2": -15.8, "asymmetry": 0.34}, "Bi": {"Vzz_1e21_V_per_m2": -26.4, "asymmetry": 0.4, "Vzz_axis": "along c (towards a neighbouring In)", "isotope": "209Bi", "quadrupole_coupling_size_MHz": 270, "highest_NQR_line_MHz": 44.4}}}, "ground_state": {"method": "r²SCAN", "program": "dft", "energy_above_hull_meV_per_atom": 44, "magnetic_order": "none"}, "notes_on_the_results": {"notes": ["At Bi, a coarser mesh of k-points changes the gradient by 6%.", "By Löwdin's projections, Bi's p orbital along the axis of Vzz holds 1.11 electrons, and the two across it 1.01 each on average. These counts move charge from anions to cations, so they compare only between sites with like neighbours, and to about 0.03 electron. In our tests an imbalance of under 0.2 electron followed the gradient poorly.", "At In1, In2, In3 and Sn, a coarser mesh of k-points may change the gradient by up to a quarter, or by 0.04 × 10²¹ V/m² where it is small."]}, "run_times": {"this_property": ["r²SCAN single point with electric field gradients, 2 runs (12 atoms, 800 eV cutoff): 55 s (280 k-points) and 59 s (560 k-points) on 16 vCPUs (Intel Xeon).", "r²SCAN single point (12 atoms, 280 k-points): 14 s on 16 vCPUs (Intel Xeon).", "Together these used 34 vCPU-minutes."]}}